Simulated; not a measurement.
{"material": "Pm-3m TmAu(110) on Im-3m W(110)", "family": "joints between two conductors", "design": {"substrate": "W", "film": "TmAu", "fit": 1}, "method": "One abrupt interface between two stoichiometric slabs in vacuum, at 0 K, with the film strained to the substrate. Indices are on the axes of each space group's standard setting. Each crystal was relaxed beforehand in r²SCAN+rVV10 in VASP. The learned potential PET-MAD ranked its faces and endings, and with D3 chose the arrangement, and but for magnetic metals and some other magnets set the film's thinning and inner displacements and each slab's far face, which DFT holds as they are. r²SCAN+rVV10 in our DFT code (PAW, 480 eV, dipole correction) relaxed up to 6 Å on each side of the interface, and the same atoms of each slab alone, for up to three pairs of endings. The values are those of the pair with the highest work of separation less the cost of its two cuts, which is the potential's less what the bare slabs gain in DFT.", "check_against_measurements": {"summary": "The works were compared with published values for 30 pairs. The 6 pairs of solid elements, whose values rest on estimated surface energies, were 0.27 J/m² off (root mean square), but the 24 of a metal on a carbide, nitride or boride, mostly measured as liquid drops and then raised by 28% (the median by which the solid metals' calculated surface energies exceed their liquids' measured surface tensions), were 1.3 J/m² too high on average, and their differences hardly beat predicting none (1.15 against 1.26 J/m²). The work functions of 41 faces, nearly all of elements, were 0.31 eV off, and 0.11 eV too low on average. Works between other compounds, and the distance, are unchecked. About a fifth of the library was added after this comparison: most of its magnets, ordered alloys and semimetals, every crystal of over 24 atoms, and those with Pr, Nd or a noble gas.", "properties": {"work of separation": {"bar": "missed, with an error in a change of 1.18 J/m², against a bar of 0.45 and 1.44 for predicting no change", "least_change_taken_as_resolved": "1.45 J/m²"}, "contact potential": {"bar": "missed, with an error in a change of 0.41 eV, against a bar of 0.30 and 0.82 for predicting no change", "least_change_taken_as_resolved": "0.45 eV"}}}, "warnings": ["The 4f electrons of Tm are held in the core, as for a trivalent atom, by pslibrary's PAW files with an added f projector that was set by agreement with VASP.", "Nothing tests how far the two crystals would react in time, or whether this interface could be grown. Other faces, endings or oxygen contents can give very different values."], "caution": "Some of these results are doubtful; see the notes after them.", "substrate": {"formula": "W", "space_group": "Im-3m", "lattice_lengths_A": [3.159, 3.159, 3.159], "face": "(110)", "cells_in_the_ending": 1, "outer_planes_before_relaxing": "W, W at 2.2 Å", "bare_work_function_eV": 4.98}, "film": {"formula": "TmAu", "space_group": "Pm-3m", "lattice_lengths_A": [3.51, 3.51, 3.51], "face": "(110)", "cells_in_the_ending": 1, "outer_planes_before_relaxing": "TmAu, TmAu at 2.5 Å", "on_the_relaxed_bare_face": "each element's outermost atom lies at a depth of 0.0 Å for Tm and 0.1 Å for Au", "note": "The lattice lengths are the unstrained crystal's, and the bare levels the strained film's.", "bare_work_function_eV": 3.47}, "fit": "3 cells of TmAu(110) on 8 of W(110), with [1-11] along [001], in 56.4 Å² and 78 atoms; the film is strained by +3.9% and +3.9% in the plane and −3.8% along its normal", "values": {"work_of_separation_J_per_m2": 3.43, "shortest_distance_across_A": 2.85, "contact_potential_eV": -1.51}, "standard_errors": {}, "definitions": {"work_of_separation_J_per_m2": "The energy to part the interface into two relaxed slabs, with the film still strained.", "shortest_distance_across_A": "The shortest distance between an atom of the substrate and one of the film.", "contact_potential_eV": "The film's work function less the substrate's, on the bare faces that join."}, "search": ["the learned potential PET-MAD, with D3's dispersion, relaxed 32 placings, and has a work of separation of 3.61 J/m² for this one", "TmAu ends, before relaxing and in one cell of its face, in TmAu, TmAu at 2.5 Å", "the potential has no spin, and was given Y in place of Tm"], "other_endings": [], "bonding": "shortest distance across 2.85 Å (Au–W, the film's atom first); contacts within 1.17 times their covalent radii and 0.7 Å of both atoms' shortest: Au–W 17.7 per nm² at 2.85–3.29 Å, Tm–W 17.7 per nm² at 2.93–3.32 Å", "structure": {"cell_A": [[3.648, 5.158, 0.0], [-7.295, 5.158, 0.0], [0.0, 0.0, 38.4]], "symbols": "W W W W W W W W W W W W W W W W W W W W W W W W W W W W W W W W W W W W W W W W W W W W W W W W Tm Au Tm Au Tm Au Tm Au Tm Au Tm Au Tm Au Tm Au Tm Au Tm Au Tm Au Tm Au Tm Au Tm Au Tm Au", "substrate_atoms": 48, "positions_from_the_learned_potential_A": [[-2.73, 3.87, 7.46], [-3.65, 2.58, 9.61], [-2.74, 3.87, 11.84], [-0.0, 7.74, 14.07], [-2.74, 3.87, 16.32], [-3.69, 2.62, 18.52], [-3.65, 6.45, 7.46], [-4.56, 5.16, 9.61], [-3.65, 6.45, 11.84], [-4.56, 5.16, 14.07], [-3.64, 6.44, 16.32], [-4.53, 5.22, 18.52], [0.91, 1.29, 7.46], [-7.29, 5.16, 9.61], [0.91, 1.29, 11.84], [3.64, 5.16, 14.07], [0.91, 1.29, 16.29], [-7.29, 5.16, 18.48], [0.0, 3.87, 7.46], [-0.91, 2.58, 9.61], [0.0, 3.87, 11.84], [-0.91, 2.58, 14.08], [-0.0, 3.87, 16.3], [-0.95, 2.52, 18.52], [-0.91, 6.45, 7.46], [-1.82, 5.16, 9.61], [-0.91, 6.45, 11.84], [-1.83, 5.16, 14.07], [-0.91, 6.45, 16.31], [-1.79, 5.12, 18.51], [-5.47, 3.87, 7.46], [-2.73, 7.74, 9.61], [-5.47, 3.87, 11.84], [-2.73, 7.74, 14.07], [-5.47, 3.87, 16.3], [-2.72, 7.76, 18.54], [2.74, 3.87, 7.46], [-5.47, 7.74, 9.61], [2.74, 3.87, 11.84], [-5.47, 7.74, 14.07], [2.73, 3.87, 16.3], [1.81, 2.58, 18.48], [-1.82, 1.29, 7.46], [0.91, 5.16, 9.61], [1.82, 6.45, 11.84], [0.91, 5.16, 14.07], [-1.83, 1.3, 16.32], [0.88, 5.14, 18.54], [-5.79, 4.72, 30.94], [-3.97, 7.3, 30.72], [-3.36, 5.57, 28.43], [0.9, 1.27, 28.55], [-5.78, 4.71, 25.96], [-3.96, 7.29, 25.96], [-3.38, 5.54, 23.45], [0.88, 1.27, 23.48], [-5.86, 4.56, 21.1], [-4.04, 7.12, 20.95], [0.29, 3.0, 30.94], [2.11, 5.58, 30.72], [2.72, 3.85, 28.43], [-0.32, 4.71, 28.55], [0.3, 2.99, 25.96], [2.12, 5.57, 25.96], [-4.57, 9.01, 23.46], [-0.38, 4.71, 23.61], [0.37, 3.17, 21.1], [2.21, 5.76, 20.95], [-0.92, 6.43, 30.94], [-2.75, 3.86, 30.72], [-2.14, 2.13, 28.43], [-1.54, 8.15, 28.55], [-0.92, 6.43, 25.96], [-2.74, 3.85, 25.96], [-2.13, 2.15, 23.45], [-1.53, 8.13, 23.61], [-0.92, 6.45, 21.1], [-2.74, 3.86, 20.88]], "relaxed_positions_A": [[-2.73, 3.87, 7.46], [-3.65, 2.58, 9.61], [-2.74, 3.87, 11.84], [0.0, 7.73, 14.07], [-2.74, 3.87, 16.32], [-3.68, 2.62, 18.52], [-3.65, 6.45, 7.46], [-4.56, 5.16, 9.61], [-3.65, 6.45, 11.84], [-4.55, 5.16, 14.08], [-3.64, 6.44, 16.32], [-4.51, 5.22, 18.51], [0.91, 1.29, 7.46], [-7.29, 5.16, 9.61], [0.91, 1.29, 11.84], [3.64, 5.16, 14.07], [0.91, 1.29, 16.3], [-7.29, 5.15, 18.46], [0.0, 3.87, 7.46], [-0.91, 2.58, 9.61], [0.0, 3.87, 11.84], [-0.92, 2.58, 14.08], [-0.0, 3.87, 16.3], [-0.96, 2.52, 18.51], [-0.91, 6.45, 7.46], [-1.82, 5.16, 9.61], [-0.91, 6.45, 11.84], [-1.83, 5.16, 14.08], [-0.91, 6.45, 16.31], [-1.8, 5.11, 18.51], [-5.47, 3.87, 7.46], [-2.73, 7.74, 9.61], [-5.47, 3.87, 11.84], [-2.73, 7.74, 14.07], [-5.47, 3.87, 16.3], [-2.71, 7.73, 18.54], [2.74, 3.87, 7.46], [-5.47, 7.74, 9.61], [2.74, 3.87, 11.84], [-5.47, 7.73, 14.07], [2.74, 3.87, 16.3], [1.82, 2.59, 18.47], [-1.82, 1.29, 7.46], [0.91, 5.16, 9.61], [1.82, 6.45, 11.84], [0.91, 5.15, 14.07], [-1.83, 1.29, 16.32], [0.88, 5.16, 18.54], [-5.8, 4.72, 30.69], [-3.98, 7.31, 30.46], [-3.37, 5.58, 28.17], [0.89, 1.28, 28.3], [-5.79, 4.72, 25.71], [-3.97, 7.3, 25.71], [-3.4, 5.58, 23.31], [0.88, 1.28, 23.32], [-5.85, 4.53, 21.02], [-4.12, 7.16, 20.96], [0.28, 3.0, 30.69], [2.1, 5.59, 30.46], [2.71, 3.86, 28.17], [-0.33, 4.72, 28.3], [0.29, 3.0, 25.71], [2.11, 5.58, 25.71], [-4.57, 9.02, 23.33], [-0.51, 4.68, 23.44], [0.36, 3.2, 21.03], [2.28, 5.72, 20.96], [-0.93, 6.44, 30.69], [-2.76, 3.87, 30.46], [-2.15, 2.14, 28.17], [-1.54, 8.16, 28.3], [-0.93, 6.44, 25.71], [-2.75, 3.86, 25.71], [-2.12, 2.13, 23.31], [-1.42, 8.18, 23.45], [-0.92, 6.44, 21.01], [-2.73, 3.86, 20.91]], "largest_force_eV_per_A": 0.06}, "notes_on_the_results": {"known_limit": "Where our DFT code holds a lanthanide's 4f shell in the core, it uses pslibrary's PAW files with an added f projector. That projector was set by agreement with VASP, so a repeat in VASP isn't wholly independent. "}, "run_times": ["structure search with the learned potential PET-MAD and D3 (78 atoms): 72 s on 16 vCPUs (AMD EPYC).", "r²SCAN+rVV10 relaxation of a slab in our DFT code, 2 runs (48 to 78 atoms): 53 to 248 s each on 16 vCPUs (Intel Xeon).", "r²SCAN+rVV10 single point of a slab in our DFT code, 3 runs (30 to 78 atoms): 63 to 252 s each on 16 vCPUs (Intel Xeon).", "r²SCAN+rVV10 relaxation of a slab in our DFT code (30 atoms): 103 s on 16 vCPUs (Intel Xeon)."]}